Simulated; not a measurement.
{"formula": "C17H18N2O3", "space_group": "P-1", "property": "band gap", "method": {"name": "HSE06, without phonons or spin–orbit coupling, but for the values that name the coupling", "program": "dft", "known_error": ""}, "notes": ["Coordinates of k are in the reciprocal axes of the conventional cell."], "structure": {"cell": {"a": 5.539, "b": 10.16, "c": 12.695, "alpha": 86.78, "beta": 78.34, "gamma": 85.3}, "sites": [["C", "2i", 0.0127, 0.2044, 0.3425], ["C", "2i", 0.0089, 0.9899, 0.7734], ["C", "2i", 0.0831, 0.7146, 0.5723], ["C", "2i", 0.1029, 0.8897, 0.2841], ["C", "2i", 0.1245, 0.8924, 0.687], ["C", "2i", 0.1518, 0.5313, 0.2122], ["C", "2i", 0.1923, 0.0713, 0.1419], ["C", "2i", 0.192, 0.4621, 0.1193], ["C", "2i", 0.1958, 0.0386, 0.8334], ["C", "2i", 0.3243, 0.7254, 0.5149], ["C", "2i", 0.328, 0.5203, 0.2781], ["C", "2i", 0.3653, 0.902, 0.6282], ["C", "2i", 0.4081, 0.381, 0.0923], ["C", "2i", 0.4399, 0.6397, 0.4248], ["C", "2i", 0.4179, 0.6333, 0.8421], ["C", "2i", 0.4648, 0.8195, 0.5447], ["C", "2i", 0.4569, 0.5634, 0.7492], ["H", "2i", 0.0446, 0.1616, 0.6631], ["H", "2i", 0.0305, 0.3593, 0.4467], ["H", "2i", -0.016, 0.5948, 0.2342], ["H", "2i", 0.1122, 0.1551, 0.0994], ["H", "2i", 0.0576, 0.4714, 0.068], ["H", "2i", 0.0979, 0.6316, 0.3897], ["H", "2i", 0.1001, 0.1099, 0.8917], ["H", "2i", 0.1987, 0.2178, 0.2989], ["H", "2i", 0.205, 0.8215, 0.2245], ["H", "2i", 0.2276, 0.9188, 0.3338], ["H", "2i", 0.2752, -0.0019, 0.0831], ["H", "2i", 0.3402, 0.1049, 0.1762], ["H", "2i", 0.2775, 0.9573, 0.8776], ["H", "2i", 0.2535, 0.6989, 0.8643], ["H", "2i", 0.3437, 0.0893, 0.7808], ["H", "2i", 0.3225, 0.5732, 0.6981], ["H", "2i", 0.3475, 0.1717, 0.499], ["H", "2i", 0.4779, 0.9757, 0.6478], ["O", "2i", 0.3047, 0.3301, 0.9333], ["O", "2i", 0.3353, 0.3844, 0.6005], ["O", "2i", 0.3622, 0.7676, 0.0252], ["N", "2i", 0.2749, 0.5928, 0.3708], ["N", "2i", 0.453, 0.3097, 0.9936]], "relaxed_in": "r²SCAN+rVV10", "starting_structure": "a measured one from the Crystallography Open Database"}, "values": {"band_gap_eV": 3.23, "gap_type": "indirect", "valence_top_at": "Γ", "conduction_bottom_at": "zone-boundary point k = (0.5, 0, 0.5)", "least_direct_gap_eV": 3.32, "least_direct_gap_at": "zone-boundary point k = (0.5, 0, 0.5)", "band_gap_with_spin_orbit_eV": 3.23}, "ground_state": {"method": "r²SCAN+rVV10", "program": "dft", "energy_above_hull_meV_per_atom": 229, "band_gap_eV": 2.49, "magnetic_order": "none"}, "notes_on_the_results": {"notes": ["Spin–orbit coupling doesn't change the gap in r²SCAN on this structure, and so is taken not to change HSE06's.", "The remaining notes are on the crystal's structure and ground state.", "Its volume ends 8% smaller than in the measured structure from which it began. The calculation leaves out thermal and zero-point expansion."]}, "run_times": {"this_property": ["HSE06 single point with band energies (80 atoms, 16 k-points, bands at 4 k-points): 50 s on 32 vCPUs (Intel Xeon).", "r²SCAN single point, 2 runs (80 atoms): 14 s (16 k-points) and 80 s (64 k-points) on 16 vCPUs (Intel Xeon).", "r²SCAN single point with band energies, 2 runs (80 atoms, 16 k-points): 29 s (bands at 44 k-points) and 62 s (bands at 79 k-points) on 16 vCPUs (Intel Xeon).", "r²SCAN+SOC single point with band energies (80 atoms, 16 k-points, with a search for the band edges over many further k-points): 75 s on 16 vCPUs (Intel Xeon).", "Together these used 96 vCPU-minutes.", "Of these, the runs added for a study of the band edges with spin–orbit coupling (methods run: r²SCAN, r²SCAN+SOC) used 69 vCPU-minutes.", "A calculation may also rest on runs that weren't added for it."]}}